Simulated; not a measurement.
{"material": "P4mm BaTiO₃(100), distorted by relaxation, on Fm-3m Au(100)", "what": "A dielectric film's permittivity, and the inverse capacitance of its ideal interface, calculated in r²SCAN+rVV10", "check_against_measurements": "The interface capacitance from this method failed its check against measurements, so it is only an ideal, abrupt interface's and shouldn't be taken for a real device's. On six measured capacitors it did worse than guessing, being about 60 m²/F too low for two of amorphous Al₂O₃, for which sapphire stood in, and from 7 too low to 9 too high for the others. The permittivities were far better than guessing, but also missed the bars that were set beforehand: the static one through a few crystals with soft modes, and the electronic one narrowly.", "cell": {"method": "Both lattices are from r²SCAN+rVV10 in VASP, and the electrode is strained to fit the film. This is the pair's smallest fit, whose faces needn't be those that would grow. The learned potential PET-MAD, with D3's dispersion, relaxed 32 placings and chose the endings and how the two lie. r²SCAN+rVV10 in our DFT code then relaxed the stack to 0.01 eV/Å, within any symmetry that it nearly had, and with the electrode's last 3 Å held where that potential left it. The DFT runs have no spin. It wasn't searched for unstable modes, and nothing tests whether the two would react.", "film": {"bulk_lattice_lengths_A": [3.976, 3.976, 4.038], "atoms": 30, "thickness_between_outer_atoms_A": 21.9, "plane_at_the_interface_before_relaxing": "1 Ti and 2 O"}, "electrode": {"bulk_lattice_lengths_A": [4.112, 4.112, 4.112], "atoms": 10, "thickness_between_outer_atoms_A": 8.5, "plane_at_the_interface_before_relaxing": "2 Au", "strain_in_the_plane": "−1.8% and −3.3%"}, "shortest_distance_across": "2.45 Å, from the electrode's Au to the film's O"}, "warnings": ["Some of these results are doubtful; see the notes after them."], "with_frozen_ions": {"method": "r²SCAN+rVV10, with electrons and then holes drawn in by a charged sheet over the film. The ions are frozen.", "program": "our DFT code", "no_value": "The gate changed the filling of the film's own levels by more than our limit, which is 2% of the added carriers, with both electrons and holes. That says nothing of a real stack's leakage, since this functional's gaps are too narrow and the levels may belong to the film's cut faces."}, "bulk_crystal": {"method": "The dielectric response of the film's bulk crystal in r²SCAN+rVV10, along the film's normal, at 0 K and in a fixed cell", "program": "our DFT code", "known_error": "Against measurements, the electronic value was 5% too high on average (41 crystals). The static one was a median of 5% off (43), but up to 60% too high where a mode is soft, and over three times too high in rutile.", "why_null": "The crystal has an unstable mode at 0 K, and so no static permittivity.", "pressure_at_this_lattice_GPa": 0.0, "static_permittivity": null, "electronic_permittivity": 5.81}, "structure": {"about": "As relaxed above. The first 30 atoms are the film's.", "cell_in_the_plane_A": [[3.976, 0.0], [0.0, 4.038]], "symbols": "Ba O Ti O O Ba O Ti O O Ba O Ti O O Ba O Ti O O Ba O Ti O O Ba O Ti O O Au Au Au Au Au Au Au Au Au Au", "positions_A": "-0.05 0.10 38.79; 1.94 2.10 38.83; 1.94 2.13 36.96; 1.94 4.11 36.92; 3.92 2.11 36.91; -0.04 0.11 34.89; 1.93 2.08 34.86; 1.97 2.19 32.94; 1.93 4.05 32.89; -0.08 2.07 32.89; -0.06 0.11 30.91; 1.94 2.07 30.87; 1.89 2.19 28.96; 1.95 4.04 28.90; -0.02 2.06 28.90; -0.07 0.10 26.93; 1.95 2.06 26.89; 1.88 2.18 24.97; 1.95 4.03 24.92; -0.01 2.05 24.91; -0.07 0.09 22.94; 1.96 2.05 22.90; 1.88 2.17 21.00; 1.96 4.02 20.93; 0.00 2.04 20.92; 3.92 0.08 18.92; 1.97 2.04 18.92; 1.89 2.16 17.06; 1.97 3.99 16.99; 0.01 2.01 16.97; 3.90 2.09 6.00; 3.90 0.07 8.14; 3.90 2.09 10.28; 3.89 0.09 12.40; 3.86 2.15 14.53; 1.92 0.07 6.00; 1.91 2.09 8.14; 1.91 0.07 10.27; 1.90 2.11 12.43; 1.88 0.14 14.52"}, "notes_on_the_results": {"warnings": ["In the film's middle, bonds have changed by 0.05 Å rms and the spacing by +0.2%. So it is no longer quite the named crystal."]}, "run_times": ["structure search with the learned potential PET-MAD and D3 (40 atoms): 99 s on 16 vCPUs (AMD EPYC).", "r²SCAN+rVV10 relaxation of the stack in our DFT code (40 atoms): 260 s on 16 vCPUs (AMD EPYC).", "r²SCAN+rVV10 gating of the stack in our DFT code, with no result, 2 runs: 348 to 373 s each on 16 vCPUs (AMD EPYC).", "r²SCAN+rVV10 dielectric response of the bulk crystal in our DFT code (5 atoms): 34 s on 16 vCPUs (AMD EPYC)."]}